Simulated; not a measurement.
{"formula": "NiRhAs", "space_group": "P4/nmm", "property": "surface energy and work function", "of": {"face": "(1 0 0)", "termination": "NiRhAs, with NiRhAs at 1.79 Å beneath it as cut"}, "method": {"name": "r²SCAN on a slab", "program": "dft", "known_error": "In our r²SCAN tests, work functions were 0.2 eV too low on average and up to 0.7 (37 faces of 16 crystals), and five elements' mean surface energies within 21% of measurement; compounds' are untested."}, "notes": ["The slab has no spin, so any moment that Ni would take up at the face is left out.", "The surface stress is rough: in our test on one face of a metal, it went from 0.8 to 1.9 N/m with the mesh and the thickness.", "The slab is bare and stoichiometric. A learned potential (PET-OMat) chose its cut and starting positions, from which r²SCAN relaxed it. A reconstruction may have been missed, and no other thickness was tried."], "structure": {"origin_choice": 2, "cell": {"a": 3.586, "c": 6.105}, "sites": [["Ni", "2a", 0.75, 0.25, 0], ["Rh", "2c", 0.25, 0.25, 0.3618], ["As", "2c", 0.25, 0.25, 0.7493]], "relaxed_in": "r²SCAN", "starting_structure": "a measured one from the Crystallography Open Database", "slab": {"atoms": 24, "thickness_A": 14.3, "surface_cell": {"a": 3.59, "b": 6.1, "gamma": 90.0}}}, "values": {"surface_energy_J_per_m2": 1.66, "work_function_eV": 4.88, "tensile_surface_stress_averaged_over_directions_N_per_m": 1.3, "outer_atoms_move_out_from_slab_middle_A": {"Ni": -0.05, "Rh": -0.28, "As": 0.03}}, "ground_state": {"method": "r²SCAN", "program": "dft", "energy_above_hull_meV_per_atom": 0, "magnetic_order": "none"}, "notes_on_the_results": {"notes": ["The cut breaks 18.3 Rh–As (2.62 Å), 9.1 Ni–As (2.36 Å), 9.1 Ni–Ni (2.54 Å), 9.1 Ni–Rh (2.84 Å) and 9.1 Rh–Rh (3.05 Å) bonds per nm², for the two new faces together."]}, "run_times": {"this_property": ["The learned potential PET-OMat, first guess at the structure, which DFT may not use (6 atoms): 13 s on 4 vCPUs (AMD EPYC).", "The learned potential PET-OMat, screening and relaxations of candidate slabs, 3 runs (at most 112 atoms): from 26 s (1 face) to 2.8 min (12 faces) on 16 vCPUs (AMD EPYC), summing to 4.6 min.", "r²SCAN relaxation in a fixed cell, 3 runs (cell with vacuum, 5 steps): from 18 s (18 atoms, 121 k-points) to 46 s (30 atoms, 64 k-points) on 16 vCPUs (AMD EPYC), summing to 1.7 min.", "r²SCAN single point, 3 runs (cell with vacuum): from 22 s (18 atoms, 256 k-points) to 69 s (30 atoms, 121 k-points) on 16 vCPUs (AMD EPYC), summing to 2.1 min.", "r²SCAN single point, 3 runs (6 atoms): from 20 s (2,816 k-points) to 2.0 min (3,388 k-points) on 4 vCPUs (AMD EPYC), summing to 3.0 min.", "Together these used 2.4 vCPU-hours.", "These runs were for 3 cuts of its faces together."]}}